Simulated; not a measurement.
{"material": "amorphous SiO₂/largely crystalline HfO₂ with an oxide layer of 50% Nb and 50% Tb", "family": "dipole layers between amorphous silica and largely crystalline hafnia", "design": {"dopant": "Nb", "codopant": "Tb", "share": 50}, "added_cations_1e14_per_cm2": {"Nb": 3.63, "Tb": 3.63}, "method": "Learned potentials made this structure. NEP89 quenched the two films, and PET-MAD relaxed them, and then, with every mass set to 25 u, melted the middle of the stack at 5000 K, held it at 3200 K for 4.5 ps, cooled it to 1400 K in 9 ps and then to 100 K, and relaxed it. r²SCAN in our DFT code at 500 eV (PAW, Γ point, dipole correction) then relaxed it for up to 12 steps, towards 0.12 eV/Å. Atoms tagged 0 stayed where the potentials put them, and those tagged 2 moved as one body. The undoped stacks' and crystalline oxides' values were calculated beforehand in our DFT code, with the same PAW files. A threshold shift is the vacuum step of a blank, which is the same stack with a layer of HfO₂, less this stack's. The learned potential is poor for open 4f shells, so it melted Y in place of Tb, and only the DFT relaxation tells the two apart. There Tb is trivalent, with its 4f electrons held in the core, so their levels are left out of the gap.", "check_against_measurements": "This method missed its check: for six elements, differences between mean shifts were 0.32 V off, where 0.25 was allowed and predicting no change gives 0.44. That supports a large change's direction, and not its size. The other quantities are unchecked. No measured shift was compared for Nb. No measured shift was compared for Tb.", "limits": "There is no silicon channel, gate metal or fixed charge, and the layer was put at the interface by hand. The potentials have no explicit long-range electrostatics. PET-MAD's energies favour large dipoles more than r²SCAN's do, so it probably exaggerates differences between layers. The slab's free faces can set its gap. The melt's height is fixed by an assumed volume for each oxide, which the added thickness mostly repeats.", "note": "This is one small glass. Its step scatters from glass to glass by 0.6 to 1.2 V, depending on the layer, so only the mean of many is a prediction. A state's shares are as our DFT code divides it among the atoms, and another division would give other shares.", "caution": "Some of these results are doubtful; see the notes after them.", "zero_of_the_shifts": "The blank only adds HfO₂ to HfO₂, which should shift nothing, yet its vacuum step lies 0.26 ± 0.05 V from that of the stack with no layer, for an unknown cause. So the zero of these shifts is unsure by about that much, and those from the blank were mostly more negative than the measured ones. This layer's mean shift is negative from the blank and positive from the stack with no layer, so the calculation doesn't show which way it moves a threshold.", "threshold_shift_of_all_cells_V": {"mean": -0.138, "standard_error": 0.072, "cells": 128, "mean_from_the_stack_with_no_layer": 0.127}, "r2SCAN": {"vacuum_step_hafnia_less_silica_eV": -1.193, "slab_gap_eV": 3.336, "highest_filled_state_shares": {"Si": 0.0, "O": 0.94, "Hf": 0.06, "Tb": 0.0, "Nb": 0.0}, "lowest_empty_state_shares": {"Si": 0.01, "O": 0.34, "Hf": 0.02, "Tb": 0.01, "Nb": 0.62}, "threshold_shift_V": -0.412, "largest_force_left_eV_per_angstrom": 0.028, "dopants": {"Nb": {"effective_coordination_number": 4.31, "oxygen_bond_angstrom": 1.904, "share_of_its_oxygens_on_Si": 0.22, "share_of_its_oxygens_on_Hf": 0.56}, "Tb": {"effective_coordination_number": 6.0, "oxygen_bond_angstrom": 2.321, "share_of_its_oxygens_on_Si": 0.5, "share_of_its_oxygens_on_Hf": 0.41}}, "Si_O_Si_bridges": 41, "oxygens_on_one_Si": 14, "O_O_bonds": 0}, "structure_from_the_learned_potentials": {"cell_angstrom": [10.5, 10.5, 30.0], "elements": "Si Si O O Si O O Si O Si Si Si O O O O Si Si O O O O Si O O O O O Si O Si O O O O O Si O Si O Si O O O O O O O O O Si O Si Si Si Si O Si O O O O O Si Si O O O O O O Si O Hf O Hf O O O O O O O O O Hf O Hf Hf O O O O O O Hf Hf O Hf Hf O O O O O O Hf Hf O Hf Hf Hf O O Hf O Hf O O Hf O Hf O O Hf Hf O Hf O O O O O O Hf O O O O Hf O Hf O O O Tb O O O Tb Nb O O O O O O Tb O O O Nb Nb O Tb Nb O O", "tags": "011000010001101000101101010110100101011010111000000101110001111011010101222121111121211212211212111121122221112122212222222212112221112211221111111111111111111111111111", "positions_angstrom": [[4.136, 7.156, 6.592], [7.014, 1.451, 12.225], [8.59, 4.195, 11.623], [8.192, 3.64, 8.91], [0.783, 10.255, 6.244], [3.46, 0.611, 9.276], [5.888, 6.121, 8.81], [4.441, 7.037, 12.362], [10.328, 5.417, 8.189], [1.398, 2.364, 6.737], [1.23, 7.497, 6.163], [6.997, 6.861, 16.388], [5.622, 1.681, 12.928], [1.045, 3.868, 6.313], [2.938, 2.453, 10.706], [9.166, 0.664, 9.109], [3.33, 0.616, 7.668], [4.938, 7.411, 9.207], [5.592, 5.991, 12.957], [4.761, 0.127, 7.129], [1.736, 7.803, 14.574], [5.53, 7.556, 16.617], [5.347, 4.935, 7.788], [2.966, 0.08, 12.014], [4.253, 4.158, 8.698], [8.147, 7.808, 17.004], [7.31, 9.97, 7.345], [1.476, 7.061, 10.052], [9.596, 7.127, 11.674], [4.71, 5.647, 6.473], [8.477, 3.137, 10.397], [0.608, 2.029, 8.118], [0.932, 1.259, 5.608], [1.086, 0.526, 10.291], [3.703, 7.352, 8.151], [0.383, 6.104, 12.12], [5.804, 9.42, 7.413], [4.691, 4.15, 11.407], [7.158, 6.081, 13.458], [8.168, 1.87, 6.963], [0.036, 1.423, 9.499], [9.794, 10.191, 6.84], [7.238, 2.145, 10.775], [4.449, 8.293, 13.308], [2.911, 6.305, 12.445], [0.265, 6.257, 5.72], [1.03, 7.616, 7.792], [5.348, 8.243, 6.345], [2.071, 10.156, 7.262], [5.714, 8.797, 8.917], [7.937, 3.423, 7.337], [9.992, 2.557, 10.5], [8.584, 0.428, 7.587], [2.662, 0.858, 10.667], [3.65, 3.846, 10.246], [1.824, 6.042, 11.227], [6.418, 3.913, 7.16], [10.377, 4.962, 6.626], [2.784, 7.264, 5.735], [4.569, 7.312, 10.772], [9.892, 8.611, 12.33], [2.278, 4.753, 10.421], [10.176, 3.742, 13.85], [0.256, 6.779, 8.957], [0.69, 7.788, 15.835], [8.192, 6.685, 12.357], [2.973, 2.084, 7.039], [9.521, 7.124, 10.026], [0.846, 8.879, 5.393], [7.506, 4.521, 13.848], [8.918, 4.305, 6.382], [8.729, 3.646, 13.168], [3.499, 0.327, 24.543], [10.119, 7.325, 23.08], [5.985, 2.076, 22.78], [8.654, 5.348, 20.341], [5.983, 5.575, 22.787], [1.983, 4.848, 18.516], [5.098, 3.684, 20.945], [6.81, 5.964, 19.978], [5.752, 1.903, 18.896], [9.659, 7.236, 20.605], [0.734, 9.074, 22.787], [3.209, 5.868, 15.991], [0.731, 5.576, 22.793], [6.359, 3.545, 17.355], [0.035, 1.666, 16.11], [2.206, 2.076, 24.172], [3.657, 1.749, 19.746], [8.747, 3.824, 24.548], [8.708, 2.081, 22.584], [0.18, 9.316, 16.034], [3.039, 2.076, 17.804], [3.461, 2.082, 22.588], [7.643, 0.501, 20.356], [10.118, 3.825, 23.077], [0.494, 2.163, 20.512], [1.221, 3.845, 16.077], [10.057, 3.484, 17.349], [6.731, 2.249, 20.693], [5.984, 9.074, 22.784], [6.984, 5.39, 16.985], [8.247, 2.071, 13.197], [3.459, 9.073, 22.591], [3.497, 3.825, 24.546], [8.705, 5.574, 22.591], [2.205, 5.574, 24.176], [3.353, 8.836, 20.391], [1.752, 7.759, 20.292], [9.046, 9.263, 20.335], [2.205, 9.074, 24.175], [8.754, 9.614, 16.837], [8.748, 0.328, 24.538], [8.746, 7.325, 24.55], [7.454, 9.074, 24.172], [7.267, 8.701, 19.548], [10.122, 0.326, 23.071], [6.306, 3.824, 24.597], [3.456, 5.574, 22.59], [7.456, 2.076, 24.168], [3.496, 7.324, 24.545], [4.872, 0.326, 23.073], [6.308, 0.327, 24.598], [1.056, 3.824, 24.604], [1.0, 6.448, 18.997], [7.454, 5.574, 24.175], [4.665, 7.401, 21.013], [3.165, 4.008, 17.106], [1.059, 0.326, 24.598], [1.056, 7.327, 24.607], [6.306, 7.326, 24.6], [3.68, 6.975, 18.733], [9.806, 5.251, 18.62], [10.238, 0.32, 21.014], [4.868, 3.825, 23.072], [8.708, 9.071, 22.589], [7.788, 3.555, 19.78], [7.046, 0.008, 17.412], [0.734, 2.077, 22.784], [4.869, 7.323, 23.074], [2.457, 3.449, 13.867], [4.949, 5.595, 20.089], [4.951, 0.472, 20.88], [10.091, 3.878, 21.005], [3.129, 9.199, 16.431], [1.583, 0.339, 17.368], [4.59, 9.407, 18.809], [0.225, 0.852, 13.39], [4.735, 4.47, 18.377], [4.663, 3.511, 13.466], [3.691, 7.491, 16.946], [9.817, 9.692, 18.531], [2.4, 0.164, 19.643], [10.311, 6.486, 15.496], [7.65, 10.443, 12.108], [2.379, 0.985, 15.142], [2.269, 2.881, 20.448], [1.354, 5.47, 14.352], [0.152, 2.109, 18.59], [8.234, 3.013, 16.908], [1.377, 7.463, 17.334], [1.085, 2.193, 14.615], [6.26, 10.179, 19.074], [8.494, 9.924, 14.742], [2.926, 9.608, 13.947], [9.227, 10.22, 13.148], [7.233, 6.952, 14.782], [4.963, 3.444, 15.932]]}, "structure_after_r2SCAN": {"cell_angstrom": [10.5, 10.5, 30.0], "elements": "Si Si O O Si O O Si O Si Si Si O O O O Si Si O O O O Si O O O O O Si O Si O O O O O Si O Si O Si O O O O O O O O O Si O Si Si Si Si O Si O O O O O Si Si O O O O O O Si O Hf O Hf O O O O O O O O O Hf O Hf Hf O O O O O O Hf Hf O Hf Hf O O O O O O Hf Hf O Hf Hf Hf O O Hf O Hf O O Hf O Hf O O Hf Hf O Hf O O O O O O Hf O O O O Hf O Hf O O O Tb O O O Tb Nb O O O O O O Tb O O O Nb Nb O Tb Nb O O", "tags": "011000010001101000101101010110100101011010111000000101110001111011010101222121111121211212211212111121122221112122212222222212112221112211221111111111111111111111111111", "positions_angstrom": [[4.136, 7.156, 6.592], [7.026, 1.588, 12.253], [8.662, 4.324, 11.572], [8.192, 3.64, 8.91], [0.783, 10.255, 6.244], [3.46, 0.611, 9.276], [5.888, 6.121, 8.81], [4.444, 7.174, 12.354], [10.328, 5.417, 8.189], [1.398, 2.364, 6.737], [1.23, 7.497, 6.163], [7.084, 7.222, 16.221], [5.658, 1.784, 13.011], [1.045, 3.868, 6.313], [2.811, 2.55, 10.563], [9.166, 0.664, 9.109], [3.33, 0.616, 7.668], [4.938, 7.411, 9.207], [5.592, 6.112, 12.922], [4.761, 0.127, 7.129], [1.798, 8.081, 14.445], [5.609, 7.917, 16.38], [5.347, 4.935, 7.788], [3.017, 0.265, 11.985], [4.253, 4.158, 8.698], [8.226, 8.198, 16.804], [7.31, 9.97, 7.345], [1.474, 7.155, 10.032], [9.601, 7.26, 11.609], [4.71, 5.647, 6.473], [8.482, 3.213, 10.408], [0.608, 2.029, 8.118], [0.932, 1.259, 5.608], [1.071, 0.539, 10.286], [3.703, 7.352, 8.151], [0.387, 6.25, 12.092], [5.804, 9.42, 7.413], [4.68, 4.18, 11.37], [7.174, 6.253, 13.363], [8.168, 1.87, 6.963], [0.022, 1.439, 9.496], [9.794, 10.191, 6.84], [7.19, 2.315, 10.814], [4.497, 8.452, 13.259], [2.916, 6.453, 12.432], [0.265, 6.257, 5.72], [1.03, 7.616, 7.792], [5.348, 8.243, 6.345], [2.071, 10.156, 7.262], [5.714, 8.797, 8.917], [7.937, 3.423, 7.337], [9.969, 2.558, 10.511], [8.584, 0.428, 7.587], [2.637, 0.948, 10.618], [3.623, 3.91, 10.224], [1.836, 6.163, 11.216], [6.418, 3.913, 7.16], [10.377, 4.962, 6.626], [2.784, 7.264, 5.735], [4.556, 7.37, 10.758], [9.905, 8.752, 12.223], [2.299, 4.881, 10.416], [10.19, 3.966, 13.823], [0.256, 6.779, 8.957], [0.736, 8.103, 15.688], [8.171, 6.816, 12.218], [2.973, 2.084, 7.039], [9.516, 7.182, 9.967], [0.846, 8.879, 5.393], [7.532, 4.707, 13.783], [8.918, 4.305, 6.382], [8.754, 3.818, 13.132], [3.572, 0.734, 24.301], [10.192, 7.732, 22.838], [6.058, 2.483, 22.538], [8.72, 5.738, 20.089], [6.056, 5.982, 22.545], [2.1, 5.287, 18.361], [5.181, 4.056, 20.72], [6.879, 6.365, 19.778], [5.857, 2.284, 18.688], [9.751, 7.621, 20.327], [0.807, 9.48, 22.546], [3.282, 6.167, 15.813], [0.804, 5.983, 22.551], [6.466, 3.909, 17.231], [0.06, 1.962, 15.962], [2.279, 2.483, 23.93], [3.767, 2.202, 19.598], [8.821, 4.231, 24.306], [8.781, 2.488, 22.342], [0.25, 9.637, 15.844], [3.12, 2.44, 17.672], [3.534, 2.489, 22.346], [7.746, 0.899, 20.105], [10.192, 4.232, 22.835], [0.616, 2.566, 20.299], [1.319, 4.126, 15.957], [10.098, 3.852, 17.129], [6.846, 2.63, 20.491], [6.057, 9.481, 22.542], [7.06, 5.769, 16.863], [8.285, 2.24, 13.172], [3.533, 9.48, 22.349], [3.57, 4.232, 24.304], [8.779, 5.981, 22.35], [2.278, 5.981, 23.934], [3.437, 9.255, 20.178], [1.858, 8.171, 20.058], [9.13, 9.681, 20.095], [2.278, 9.481, 23.933], [8.832, 10.004, 16.649], [8.821, 0.735, 24.296], [8.819, 7.732, 24.308], [7.527, 9.48, 23.93], [7.373, 9.123, 19.27], [10.195, 0.732, 22.829], [6.379, 4.231, 24.356], [3.529, 5.981, 22.348], [7.529, 2.483, 23.926], [3.569, 7.731, 24.303], [4.945, 0.733, 22.832], [6.382, 0.734, 24.356], [1.129, 4.23, 24.362], [1.045, 6.827, 18.826], [7.527, 5.981, 23.933], [4.759, 7.83, 20.788], [3.245, 4.357, 16.974], [1.132, 0.733, 24.356], [1.129, 7.734, 24.366], [6.379, 7.733, 24.358], [3.843, 7.364, 18.527], [9.877, 5.611, 18.383], [10.315, 0.728, 20.781], [4.941, 4.232, 22.83], [8.781, 9.478, 22.348], [7.811, 3.96, 19.483], [7.118, 0.432, 17.144], [0.807, 2.484, 22.542], [4.942, 7.73, 22.832], [2.481, 3.684, 13.731], [5.018, 6.004, 19.898], [5.089, 0.903, 20.663], [10.138, 4.255, 20.761], [3.207, 9.532, 16.305], [1.626, 0.694, 17.262], [4.67, 9.85, 18.598], [0.305, 1.07, 13.266], [4.808, 4.829, 18.228], [4.711, 3.673, 13.467], [3.775, 7.811, 16.743], [9.961, 10.108, 18.314], [2.483, 0.615, 19.549], [10.358, 6.788, 15.399], [7.699, 10.611, 12.028], [2.446, 1.294, 15.072], [2.361, 3.35, 20.236], [1.414, 5.734, 14.273], [0.222, 2.52, 18.395], [8.292, 3.364, 16.653], [1.47, 7.811, 17.164], [1.131, 2.436, 14.468], [6.342, 10.604, 18.81], [8.562, 10.165, 14.579], [3.034, 9.87, 13.93], [9.318, 10.416, 12.998], [7.321, 7.207, 14.615], [5.034, 3.772, 15.829]]}, "notes_on_the_results": {"known_limit": "Where our DFT code holds a lanthanide's 4f shell in the core, it uses pslibrary's PAW files with an added f projector. That projector was set by agreement with VASP, so a repeat in VASP isn't wholly independent. "}, "run_times": ["melt and quench of 2 cells with the learned potential PET-MAD, 64 runs (168 atoms): 2,110 to 5,756 s each on 4 vCPUs (AMD EPYC, Intel Xeon).", "r²SCAN relaxation in our DFT code, 128 runs (168 atoms): 141 to 1,227 s each on 16 vCPUs (AMD EPYC, Intel Xeon).", "HSE06 single point in our DFT code, 4 runs (168 atoms): 643 to 1,823 s each on 16 vCPUs (AMD EPYC, Intel Xeon)."]}